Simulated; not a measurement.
{"formula": "In2O3", "space_group": "Pnma", "property": "Seebeck coefficient against doping and temperature", "of": {"carriers": "holes"}, "method": {"name": "Boltzmann equation at a constant relaxation time, on HSE06's bands with spin–orbit coupling, as our own script fitted them to its levels and r²SCAN's", "program": "The DFT code and BoltzTraP2 26.3.1", "known_error": "In our tests on 16 doped crystals with gaps under 1 eV in r²SCAN, it missed 66 measured coefficients by 20 μV/K in the median, and nine in ten by under 70. Our checks add no k-points between the lines that a note describes, so a value can occasionally be off by several times what they show, above all where many bands cross near an edge, as in a supercell."}, "notes": ["Each mass is that of one parabolic band with as many holes and the same conductivity or Seebeck coefficient.", "The values without an axis are for grains of all orientations side by side.", "While one sign of carrier conducts, the coefficient depends on how the relaxation time changes with energy, and not on its length. The second set of values has scattering in proportion to the density of states, which in doped crystals missed measurements by more, nearly always falling short, and sometimes had the wrong sign.", "Doping only moves the Fermi level in the static crystal's bands, which is crude at 10²¹ per cm³. Phonon drag and polarons are left out, and whether the crystal can be so doped or so heated isn't calculated.", "The remaining notes are on the crystal's structure and ground state.", "The gap of an oxide of Zn, Cd, In or tetravalent Sn in r²SCAN is often half the real one."], "caution": "Some of these results are doubtful; see the notes after them.", "structure": {"cell": {"a": 5.733, "b": 3.162, "c": 13.083}, "sites": [["In", "4c", 0.2022, 0.25, 0.1863], ["In", "4c", 0.2607, 0.25, 0.9465], ["O", "4c", 0.0181, 0.25, 0.4078], ["O", "4c", 0.1505, 0.25, 0.7766], ["O", "4c", 0.3802, 0.25, 0.5669]], "relaxed_in": "r²SCAN", "starting_structure": "a calculated one from the Open Quantum Materials Database"}, "values": {"net_doping_per_cm3": [1e+18, 1e+19, 1e+20, 1e+21], "seebeck_coefficient_microvolt_per_K": {"300 K": [664, 466, 277, 126], "600 K": [796, 598, 401, 216], "900 K": [863, 666, 468, 275]}, "seebeck_coefficient_with_scattering_by_density_of_states_microvolt_per_K": {"300 K": [572, 375, 184, 41], "600 K": [698, 500, 303, 120], "900 K": [665, 574, 378, 186]}, "seebeck_coefficient_by_axis_microvolt_per_K": {"a": {"300 K": [691, 494, 303, 138], "600 K": [801, 602, 405, 214], "900 K": [853, 655, 457, 261]}, "b": {"300 K": [652, 454, 263, 108], "600 K": [787, 589, 392, 211], "900 K": [871, 674, 476, 286]}, "c": {"300 K": [618, 421, 232, null], "600 K": [null, null, null, null], "900 K": [null, null, null, null]}}, "conductivity_over_relaxation_time_1e18_per_ohm_m_s": {"300 K": [0.012, 0.12, 1.2, 9.2], "600 K": [0.0065, 0.065, 0.64, 5.6], "900 K": [0.0041, 0.041, 0.41, 3.8]}, "conductivity_over_relaxation_time_by_axis_1e18_per_ohm_m_s": {"a": {"300 K": [0.017, 0.17, 1.7, 16], "600 K": [0.011, 0.11, 1.1, 9.5], "900 K": [0.0067, 0.067, 0.66, 6.2]}, "b": {"300 K": [0.011, 0.11, 1.1, 7.7], "600 K": [0.0054, 0.054, 0.53, 4.5], "900 K": [0.0034, 0.034, 0.34, 3.2]}, "c": {"300 K": [0.0078, 0.077, 0.69, 3.8], "600 K": [null, null, null, null], "900 K": [null, null, null, null]}}, "undoped_seebeck_coefficient_microvolt_per_K": {"900 K": -848}, "undoped_seebeck_coefficient_with_scattering_by_density_of_states_microvolt_per_K": {"900 K": -855}, "undoped_seebeck_coefficient_by_axis_microvolt_per_K": {"a": {"900 K": -815}, "b": {"900 K": -861}, "c": {"900 K": -872}}, "undoped_conductivity_over_relaxation_time_1e18_per_ohm_m_s": {"900 K": 0.00046}, "undoped_conductivity_over_relaxation_time_by_axis_1e18_per_ohm_m_s": {"a": {"900 K": 0.00049}, "b": {"900 K": 0.00048}, "c": {"900 K": 0.00042}}, "undoped_carriers_of_each_sign_per_cm3": {"900 K": 3000000000000000.0}, "fermi_level_below_the_valence_band_top_eV": {"300 K": [-0.13, -0.07, -0.01, 0.07], "600 K": [-0.35, -0.23, -0.11, 0.01], "900 K": [-0.6, -0.43, -0.25, -0.06]}, "conductivity_mass_in_electron_masses": {"300 K": [2.3, 2.3, 2.4, 3.1], "600 K": [4.4, 4.4, 4.4, 5.1], "900 K": [6.8, 6.8, 6.9, 7.4]}, "seebeck_mass_in_electron_masses": {"300 K": [3.7, 3.8, 3.9, 4.8], "600 K": [5.2, 5.2, 5.2, 5.5], "900 K": [5.9, 5.9, 5.9, 6.0]}, "highest_power_factor_over_relaxation_time_1e10_W_per_m_K2_s": {"300 K": 15, "600 K": 26, "900 K": 29}, "doping_at_that_power_factor_per_cm3": {"300 K": 9e+20, "600 K": 1e+21, "900 K": 1e+21}, "seebeck_coefficient_at_that_power_factor_microvolt_per_K": {"300 K": 135, "600 K": 216, "900 K": 275}, "gap_of_these_bands_eV": 1.68}, "ground_state": {"method": "r²SCAN", "program": "dft", "energy_above_hull_meV_per_atom": 223, "magnetic_order": "none"}, "notes_on_the_results": {"notes": ["The bands are r²SCAN's, corrected by a fit to HSE06's own levels at 38 k-points. Near the edges the fit misses a point that is left out of it by about 7 meV, on average.", "The bands have a gap of 1.68 eV, against a gap of 0.90 eV in r²SCAN with spin–orbit coupling.", "The sums count the calculated bands' states within 1.2 eV of the band edges, with BoltzTraP2's limit on the Fermi function's argument (fd._FD_XMAX) set to 60. For the second set, our script finds the mean squared velocity at each energy in bins of 0.005 meV, on up to eight randomly shifted k-meshes.", "BoltzTraP2 interpolated the bands from 536 k-points that symmetry leaves distinct, and misses further points near the edges by about 1 meV. The crystal's lattice planes lie up to 13.1 Å apart, so each k-point near a band edge was put on a line of 16 across the zone, at right angles to those planes. As a check, the sums were repeated with lines of half as many, and with a Fourier series that is smoother from one line to the next, each time with other random shifts. That changes the given tables of Seebeck coefficients and conductivities by 5% or less, with a coefficient's size taken as at least 86 μV/K and at most 500. Any that it changes by over 5%, or doesn't give, is null, as is an axis's coefficient wherever its conductivity is. So is any mass or power factor that rests on one, or itself changes by over 10%, or whose best doping isn't settled.", "At 900 K and light doping, the undoped crystal's own electrons and holes shrink the second set's values. Those values then hang on the gap.", "The undoped values hang on the gap, and the coefficient above all on the assumption that electrons and holes have the same relaxation time. At 900 K they hold only for a perfect crystal, since a real one's defects can outnumber so few carriers. At 300 and 600 K so few carriers cross the gap that they aren't given.", "The highest power factor is sought among the dopings of 10¹⁷ to 10²¹ per cm³ that give the coefficient the carriers' own sign, and leave the Fermi level within 0.5 eV of the gap. At 600 and 900 K it is still rising at one of those limits.", "The remaining notes are on the crystal's structure and ground state.", "The crystal lies 223 meV per atom above another structure of this formula, a measured one (COD 2310009) in space group Ia-3."]}, "run_times": {"this_property": ["r²SCAN+SOC single point with band energies, 7 runs (20 atoms, 84 k-points): from 15 s (bands at 8 k-points) to 31 s (bands at 55 k-points) on 16 vCPUs (AMD EPYC), summing to 2.5 min.", "Gaussian-process model of a hybrid's correction to the bands, 3 runs: 1 s each on 4 vCPUs (Intel Xeon), summing to 3 s.", "HSE06+SOC single point with band energies, 3 runs (20 atoms, 18 k-points, light settings): from 98 s to 1.8 min (both of those: bands at 9 k-points) on 16 vCPUs (AMD EPYC), summing to 5.0 min.", "r²SCAN+SOC single point with band energies, 5 runs (20 atoms, 84 k-points, bands at 84 k-points): 36 to 87 s each on 16 vCPUs (Intel Xeon), summing to 5.4 min.", "BoltzTraP2, band interpolation and Boltzmann transport, 3 runs (20 atoms, 20 bands): from 43 s to 47 s (both of those: 536 irreducible k-points) on 4 vCPUs (AMD EPYC), summing to 2.2 min.", "Together these used 3.6 vCPU-hours."]}}